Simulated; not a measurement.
{"formula": "C18H10Cr2O6", "space_group": "P2_1/c", "property": "relaxed structure and formation energy", "method": {"name": "r²SCAN+rVV10", "program": "dft", "known_error": "On molecular and organic crystals with hydrogen in our tests, none with a Hubbard U, it put 14 formation energies 0.1 eV per atom below their measured enthalpies, and made volumes 5% too small, on average. Its competing phases and elements may have used any of our builds. Put on one zero, their energies agreed within 0.13 meV per atom in nine of ten, but about one magnetic run in fifty ended in another state."}, "notes": ["The hull is built from a list of measured and predicted phases of these elements, in the same method. Most of those were relaxed by a learned potential and then loosely by DFT, which in a few left the potential's cell as it was.", "In our tests the cohesive energies of 22 transition metals missed by 0.4 eV per atom on average, and a compound carries its elements' errors in proportion.", "The formation energy leaves out zero-point energy, which matters with so much hydrogen.", "The cohesive energy is relative to free atoms, and not to free molecules.", "An organic compound can lie far above the hull and still keep, since its bonds change only over high barriers.", "The groups are judged by their atoms' distances, and leave out bonds to metals.", "A label such as H1 counts that element's sites, in the structure's order.", "Our list of phases has no other structure of this formula, so none was compared.", "In a crystal of molecules, the gap in r²SCAN+rVV10 was typically 35 to 45% narrower than by G₀W₀ in our tests."], "structure": {"cell": {"a": 10.668, "b": 10.46, "c": 7.113, "beta": 106.2}, "sites": [["Cr", "4e", 0.2405, 0.0166, 0.4203], ["H", "4e", 0.0318, 0.6822, 0.8191], ["H", "4e", 0.1458, 0.1189, 0.7514], ["H", "4e", 0.2525, 0.7304, 0.4273], ["H", "4e", 0.3678, 0.0333, 0.8493], ["H", "4e", 0.4248, 0.6639, 0.1937], ["C", "4e", 0.067, 0.5264, 0.0318], ["C", "4e", 0.1016, 0.637, 0.9402], ["C", "4e", 0.1363, 0.0858, 0.1963], ["C", "4e", 0.1654, 0.0326, 0.6816], ["C", "4e", 0.2283, 0.6867, 0.0007], ["C", "4e", 0.2939, 0.5168, 0.2395], ["C", "4e", 0.3262, 0.6268, 0.1511], ["C", "4e", 0.3265, 0.1688, 0.4726], ["C", "4e", 0.3495, 0.5334, 0.778], ["O", "4e", 0.0725, 0.1315, 0.0525], ["O", "4e", 0.3818, 0.235, 0.0094], ["O", "4e", 0.4166, 0.5683, 0.6854]], "relaxed_in": "r²SCAN+rVV10", "before_relaxation": {"source": "a measured one from the Crystallography Open Database", "space_group": "P2_1/c", "cell": {"a": 10.726, "b": 10.689, "c": 7.179, "beta": 104.87}, "sites": [["Cr", "4e", 0.2402, 0.0152, 0.424], ["H", "4e", 0.0407, 0.6761, 0.8443], ["H", "4e", 0.1396, 0.1051, 0.7415], ["H", "4e", 0.2504, 0.7431, 0.4461], ["H", "4e", 0.3519, 0.0264, 0.8363], ["H", "4e", 0.408, 0.656, 0.1931], ["C", "4e", 0.0667, 0.5259, 0.0326], ["C", "4e", 0.1025, 0.6354, 0.9446], ["C", "4e", 0.1358, 0.0847, 0.2022], ["C", "4e", 0.1615, 0.0326, 0.6802], ["C", "4e", 0.2284, 0.6834, 0.0049], ["C", "4e", 0.289, 0.5152, 0.2385], ["C", "4e", 0.323, 0.6233, 0.1528], ["C", "4e", 0.3275, 0.1663, 0.473], ["C", "4e", 0.35, 0.5345, 0.7771], ["O", "4e", 0.0729, 0.1292, 0.0638], ["O", "4e", 0.3822, 0.2403, 0.0045], ["O", "4e", 0.4163, 0.5674, 0.6836]]}}, "values": {"formation_energy_eV_per_atom": -0.283, "energy_above_hull_meV_per_atom": 374, "cohesive_energy_eV_per_atom": 5.47, "band_gap_eV": 2.61, "gap_is_direct": false, "least_direct_gap_eV": 2.62, "density_g_per_cm3": 1.86, "volume_Å3_per_atom": 10.59, "magnetic_order": "none", "covalent_groups_of_non_metals_per_formula_unit": {"C12H10": 1, "CO": 6}, "dimensions_of_bonding": 0, "is_polar": false, "nearest_neighbours_Å": {"H–C": 1.08, "C–O": 1.16, "C–C": 1.4, "Cr–C": 1.82}, "neighbours": {"Cr": "9 C (3 at 1.82 and 6 at 2.21 to 2.25 Å)", "H1, H2, H3, H4 and H5": "1 C at 1.08 Å", "C1": "3 C (1 at 1.41, 1 at 1.43 and 1 at 1.48 Å) and 1 Cr at 2.25 Å", "C2, C4, C5, C6 and C7": "1 H at 1.08 Å, 2 C at 1.40 to 1.43 Å (C–C–C 119 to 121°) and 1 Cr at 2.21 to 2.23 Å", "C3, C8 and C9": "1 O at 1.16 Å and 1 Cr at 1.82 Å (O–C–Cr 178 to 179°)", "O1, O2 and O3": "1 C at 1.16 Å"}, "lowest_mixture_of_other_formulas": [{"formula": "C", "share_of_atoms": 0.472}, {"formula": "Cr(OH)3", "space_group": "R-3", "share_of_atoms": 0.389, "formation_energy_eV_per_atom": -1.597, "structure_is_by_analogy": true}, {"formula": "CH4", "space_group": "I-43m", "share_of_atoms": 0.139, "formation_energy_eV_per_atom": -0.258, "structure_is_from": "the Materials Project"}], "energy_above_that_mixture_meV_per_atom": 374}, "measured": ["Measured at 100 K: a = 10.726 Å, b = 10.689 Å, c = 7.179 Å and β = 104.87° (Acta Crystallographica C, 2004; COD 2014427). The relaxed volume is 4.2% smaller. In the measured cell, the relaxed fractional coordinates put every atom but H within 0.09 Å of its measured place, and every H within 0.20 Å. A measured place of H is often rough, above all where it was found with X-rays, which hardly see H and put it too near the atom that it is bonded to."], "notes_on_the_results": {"notes": ["DFT reaches this structure both by itself and after a learned potential has taken the relaxation's first steps. No distortion of lower symmetry was looked for, except any that an order of spins or orbitals brings, so the crystal may be unstable against one.", "The strongest bonds, judged by their lengths, form separate Cr₂H₁₀C₁₈O₆ groups, and the shortest contact between those is H–O at 2.38 Å. Between atoms other than H it is C–O at 3.06 Å.", "The formation energy is relative to antiferromagnetic bcc Cr, H₂ molecules, graphite and O₂ molecules.", "No moments survive from a start with parallel spins.", "The band gap is indirect, from the zone-boundary point k = (0.5, 0, 0) to the zone-boundary point k = (0, 0.5, 0.5). The least direct gap lies at the zone-boundary point k = (0.5, 0, 0). Here k is in the reciprocal axes of the conventional cell."]}, "run_times": {"relaxation_and_ground_state": ["The learned potential PET-OMat, first guess at the structure, which DFT may not use (72 atoms): 26 s on 4 vCPUs (AMD EPYC).", "r²SCAN+rVV10 single point, 2 runs (72 atoms, spin-polarised): 21 s (12 k-points) and 24 s (16 k-points) on 16 vCPUs (Intel Xeon).", "r²SCAN+rVV10 relaxation, 5 runs (72 atoms): from 15 s (12 k-points, 5 steps) to 46 s (12 k-points, 13 steps) on 16 vCPUs (Intel Xeon), summing to 2.5 min.", "r²SCAN+rVV10 single point with band energies, 2 runs (72 atoms, 16 k-points): 33 s (bands at 42 k-points) and 39 s (bands at 63 k-points) on 16 vCPUs (Intel Xeon).", "Together these used 72 vCPU-minutes."]}}